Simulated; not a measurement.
{"formula": "K3Y3ZrTe8", "space_group": "R-3m", "property": "Bader charges", "method": {"name": "r²SCAN+rVV10, with Bader's analysis of the density", "program": "our DFT code", "known_error": "In our tests on over 100 crystals, our DFT code's and VASP's mean charges of an element differed by 0.01 e in the median, and by about 0.3 e at most, in perchlorates, where our DFT code's match a calculation with all the electrons."}, "notes": ["Sites are numbered by element in the order of the structure's list, and are given only where an element's atoms differ by 0.05 e or more.", "A Bader charge is not an oxidation state: in a salt it's usually smaller, and in an alloy it also counts how the atoms share the space.", "Our own script averages the atoms' charges, and gives any maximum of the density on a bond between two like atoms of a non-metal or metalloid to those atoms.", "The values leave out spin–orbit coupling.", "The remaining notes are on the crystal's structure and ground state.", "Without spin–orbit coupling, a narrow gap in r²SCAN+rVV10 of a compound of Sb, Te, Hg or Tl can be too wide as well as too narrow.", "With spin–orbit coupling a gap in r²SCAN+rVV10 is usually too narrow, so it needn't be nearer the real one than the gap without."], "values": {"mean_charges_e": {"K": 0.8, "Y": 1.87, "Zr": 1.88, "Te": -1.24}, "charges_of_unlike_sites_e": {"Te1": -1.32, "Te2": -1.21}, "mean_basin_volumes_Å3": {"K": 22.6, "Y": 16.4, "Zr": 15.6, "Te": 49.8}}, "structure": {"cell": {"a": 8.724, "c": 24.762}, "sites": [["K", "9d", 0.5, 0, 0.5], ["Y", "9e", 0.5, 0, 0], ["Zr", "3a", 0, 0, 0], ["Te", "6c", 0, 0, 0.2625], ["Te", "18h", 0.1606, 0.8394, 0.0685]], "relaxed_in": "r²SCAN+rVV10", "starting_structure": "a calculated one from the Alexandria database"}, "ground_state": {"method": "r²SCAN+rVV10", "program": "our DFT code", "energy_above_hull_meV_per_atom": 27, "magnetic_order": "none"}, "notes_on_the_results": {"notes": ["The basins leave out 2% of the cell, where the density is under 0.001 electrons per bohr³."]}, "run_times": {"this_property": ["Our DFT code, r²SCAN+rVV10 single point with Bader charges (15 atoms, 108 k-points): 14 s on 16 vCPUs (Intel Xeon)."]}}